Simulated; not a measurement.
{"formula": "In2PaVO8", "space_group": "Cmmm", "property": "relaxed structure and formation energy", "method": {"name": "r²SCAN", "program": "dft", "known_error": "On compounds of Pa to Cm in our tests, with or without rVV10, it missed over 50 measured formation enthalpies by 0.07 to 0.08 eV per atom and 147 volumes by 2.2% on average. Its competing phases and elements may have used any of our builds. Put on one zero, their energies agreed within 0.13 meV per atom in nine of ten, but about one magnetic run in fifty ended in another state."}, "notes": ["A learned potential took the relaxation's first steps, and DFT finished it. No distortion of lower symmetry was looked for, except any that an order of spins or orbitals brings, so the crystal may be unstable against one.", "The values with spin–orbit coupling rest on a further run, with no atom moved. All the others leave it out. With Pa to Cm we haven't tested the coupling's effect on the formation energy against measurement, and it can differ much between functionals and between programs.", "The hull is built from a list of measured and predicted phases of these elements, in the same method. Most of those were relaxed by a learned potential and then loosely by DFT, which in a few left the potential's cell as it was.", "In our tests the cohesive energies of 22 transition metals missed by 0.4 eV per atom on average, and a compound carries its elements' errors in proportion.", "In our tests the cohesive energies of Th to Cm missed by up to 1 eV per atom.", "A label such as O1 counts that element's sites, in the structure's order.", "Our list of phases has no other structure of this formula, so none was compared.", "Few compounds of Pa have been made, so a missing competing phase is likelier than usual.", "Protactinium has no stable isotope, so this crystal is radioactive.", "Where empty 5f levels set the gap, that in r²SCAN can be far narrower than a hybrid functional's, and we haven't tested it against measurement."], "structure": {"cell": {"a": 6.772, "b": 6.866, "c": 6.498}, "sites": [["In", "4k", 0, 0, 0.2652], ["Pa", "2b", 0.5, 0, 0], ["V", "2c", 0.5, 0, 0.5], ["O", "4g", 0.1918, 0, 0], ["O", "4h", 0.2235, 0, 0.5], ["O", "8n", 0, 0.3173, 0.2805]], "relaxed_in": "r²SCAN", "before_relaxation": {"source": "a calculated one from the Alexandria database", "space_group": "Cmmm", "cell": {"a": 6.86, "b": 6.99, "c": 6.551}, "sites": [["In", "4k", 0, 0, 0.2639], ["Pa", "2b", 0.5, 0, 0], ["V", "2c", 0.5, 0, 0.5], ["O", "4g", 0.1931, 0, 0], ["O", "4h", 0.2217, 0, 0.5], ["O", "8n", 0, 0.3186, 0.2782]]}}, "values": {"formation_energy_eV_per_atom": -2.551, "energy_above_hull_meV_per_atom": 97, "cohesive_energy_eV_per_atom": 5.77, "band_gap_eV": 1.75, "gap_is_direct": true, "least_direct_gap_eV": 1.75, "density_g_per_cm3": 7.03, "volume_Å3_per_atom": 12.59, "magnetic_order": "none", "formation_energy_with_spin_orbit_eV_per_atom": -2.56, "band_gap_with_spin_orbit_eV": 1.68, "least_direct_gap_with_spin_orbit_eV": 1.68, "dimensions_of_bonding": 3, "is_polar": false, "nearest_neighbours_Å": {"V–O": 1.87, "Pa–O": 2.09, "In–O": 2.15}, "neighbours": {"In": "6 O (2 at 2.15, 2 at 2.16 and 2 at 2.18 Å) [InO₆ octahedron, angles 74 to 98°]", "Pa": "6 O (2 at 2.09 and 4 at 2.21 Å) [PaO₆ octahedron, angles 69 to 111°]", "V": "6 O (2 at 1.87 and 4 at 1.90 Å) [VO₆ octahedron, angles 83 to 97°]", "O1": "1 Pa at 2.09 Å and 2 In at 2.16 Å", "O2": "1 V at 1.87 Å and 2 In at 2.15 Å", "O3": "1 V at 1.90 Å, 1 In at 2.18 Å and 1 Pa at 2.21 Å"}, "shortest_distances_of_other_pairs_Å": {"In–In": 3.05, "Pa–V": 3.25, "In–V": 3.71, "In–Pa": 3.8}, "lowest_mixture_of_other_formulas": [{"formula": "InVO4", "space_group": "Cmcm", "share_of_atoms": 0.5, "formation_energy_eV_per_atom": -2.281, "structure_is_from": "the Materials Project"}, {"formula": "Pa2O5", "space_group": "R-3m", "share_of_atoms": 0.292, "formation_energy_eV_per_atom": -3.848, "structure_is_from": "our own calculations"}, {"formula": "In2O3", "space_group": "Ia-3", "share_of_atoms": 0.208, "formation_energy_eV_per_atom": -1.851, "structure_is_from": "the Materials Project"}], "energy_above_that_mixture_meV_per_atom": 97}, "notes_on_the_results": {"notes": ["Through its 6 O, In shares edges with 2 In, and corners with 4 Pa and 4 V. Through its 6 O, Pa shares edges with 2 V, and corners with 8 In. Through its 6 O, V shares edges with 2 Pa, and corners with 8 In.", "The formation energy is relative to tetragonal In, tetragonal Pa, bcc V and O₂ molecules.", "No moments survive from a start with parallel spins.", "The band gap is direct, at Γ."]}, "run_times": {"relaxation_and_ground_state": ["The learned potential PET-OMat, first guess at the structure, which DFT may not use (12 atoms): 7 s on 4 vCPUs (Intel Xeon).", "r²SCAN single point, 3 runs (12 atoms): from 6 s (36 k-points) to 13 s (256 k-points) on 4 vCPUs (Intel Xeon), summing to 31 s.", "r²SCAN relaxation (12 atoms, 72 k-points, 6 steps): 15 s on 4 vCPUs (Intel Xeon).", "r²SCAN single point with band energies, 2 runs (12 atoms, 72 k-points): 8 s (bands at 4 k-points) and 15 s (bands at 91 k-points) on 4 vCPUs (Intel Xeon).", "r²SCAN+SOC single point with band energies (12 atoms, 36 k-points, bands at 9 k-points): 14 s on 4 vCPUs (Intel Xeon).", "Together these used 6.0 vCPU-minutes."]}}